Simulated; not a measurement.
{"formula": "Mg2CdTeSe2", "space_group": "Cmc2_1", "property": "Seebeck coefficient against doping and temperature", "of": {"carriers": "electrons"}, "method": {"name": "Boltzmann equation at a constant relaxation time, on HSE06's bands with spin–orbit coupling, as our own script fitted them to its levels and r²SCAN's", "program": "The DFT code and BoltzTraP2 26.3.1", "known_error": "In our only tests with gaps over 1 eV in r²SCAN, on three oxides and TiCoSb, whose gaps reach 2.2 eV, it fell short of all 14 measured coefficients, typically by a third."}, "notes": ["BoltzTraP2 interpolated the bands from 99 k-points that symmetry leaves distinct, and misses further points near the edges by about 1 meV.", "Each mass is that of one parabolic band with as many electrons and the same conductivity or Seebeck coefficient.", "The values without an axis are for grains of all orientations side by side.", "While one sign of carrier conducts, the coefficient depends on how the relaxation time changes with energy, and not on its length. The second set of values has scattering in proportion to the density of states, which in doped crystals missed measurements by more, nearly always falling short, and sometimes had the wrong sign.", "The highest power factor is sought among the dopings of 10¹⁷ to 10²¹ per cm³ that give the coefficient the carriers' own sign, and leave the Fermi level within 0.5 eV of the gap.", "Doping only moves the Fermi level in the static crystal's bands, which is crude at 10²¹ per cm³. Phonon drag and polarons are left out, and whether the crystal can be so doped or so heated isn't calculated.", "The remaining notes are on the crystal's structure and ground state.", "The gap in r²SCAN+rVV10 is typically 20 to 30% too narrow, by our tests.", "With spin–orbit coupling a gap in r²SCAN+rVV10 is usually too narrow, so it needn't be nearer the real one than the gap without."], "caution": "Some of these results are doubtful; see the notes after them.", "structure": {"cell": {"a": 13.077, "b": 7.498, "c": 7.064}, "sites": [["Mg", "8b", 0.1778, 0.156, 0], ["Cd", "4a", 0, 0.3163, 0.4743], ["Te", "4a", 0, 0.3206, 0.8734], ["Se", "8b", 0.1733, 0.1613, 0.3641]], "relaxed_in": "r²SCAN+rVV10", "starting_structure": "a calculated one from the Alexandria database"}, "values": {"net_doping_per_cm3": [1e+18, 1e+19, 1e+20, 1e+21], "seebeck_coefficient_microvolt_per_K": {"300 K": [-276, -108, -28, null], "600 K": [-366, -180, -55, null], "900 K": [-420, -229, -81, null]}, "seebeck_coefficient_with_scattering_by_density_of_states_microvolt_per_K": {"300 K": [-227, -73, -10, null], "600 K": [-313, -133, -23, null], "900 K": [-365, -176, -38, null]}, "seebeck_coefficient_by_axis_microvolt_per_K": {"a": {"300 K": [-276, -108, -27, null], "600 K": [-365, -179, -54, null], "900 K": [-419, -228, -80, null]}, "b": {"300 K": [-276, -108, -28, null], "600 K": [-366, -180, -55, null], "900 K": [-420, -229, -82, null]}, "c": {"300 K": [-276, -108, -28, null], "600 K": [-366, -180, -56, null], "900 K": [-421, -230, -82, null]}}, "conductivity_over_relaxation_time_1e18_per_ohm_m_s": {"300 K": [0.15, 1.4, 12, null], "600 K": [0.14, 1.4, 11, null], "900 K": [0.14, 1.3, 11, null]}, "conductivity_over_relaxation_time_by_axis_1e18_per_ohm_m_s": {"a": {"300 K": [0.15, 1.4, 12, null], "600 K": [0.14, 1.4, 11, null], "900 K": [0.13, 1.3, 11, null]}, "b": {"300 K": [0.14, 1.4, 11, null], "600 K": [0.14, 1.3, 11, null], "900 K": [0.13, 1.3, 11, null]}, "c": {"300 K": [0.16, 1.5, 12, null], "600 K": [0.15, 1.4, 12, null], "900 K": [0.14, 1.4, 12, null]}}, "fermi_level_above_the_conduction_band_bottom_eV": {"300 K": [-0.01, 0.08, 0.38, null], "600 K": [-0.09, 0.06, 0.37, null], "900 K": [-0.18, 0.02, 0.35, null]}, "conductivity_mass_in_electron_masses": {"300 K": [0.19, 0.19, 0.24, null], "600 K": [0.2, 0.2, 0.25, null], "900 K": [0.21, 0.21, 0.25, null]}, "seebeck_mass_in_electron_masses": {"300 K": [0.18, 0.18, 0.2, null], "600 K": [0.18, 0.19, 0.2, null], "900 K": [0.19, 0.19, 0.2, null]}, "highest_power_factor_over_relaxation_time_1e10_W_per_m_K2_s": {"300 K": 1.7, "600 K": 4.7, "900 K": 8.4}, "doping_at_that_power_factor_per_cm3": {"300 K": 7e+18, "600 K": 2e+19, "900 K": 4e+19}, "seebeck_coefficient_at_that_power_factor_microvolt_per_K": {"300 K": -132, "600 K": -137, "900 K": -137}, "gap_of_these_bands_eV": 2.63}, "ground_state": {"method": "r²SCAN+rVV10", "program": "dft", "energy_above_hull_meV_per_atom": 57, "magnetic_order": "none"}, "notes_on_the_results": {"notes": ["The bands are r²SCAN's, corrected by a fit to HSE06's own levels at 38 k-points. Near the edges the fit misses a point that is left out of it by about 1 meV, on average.", "The bands have a gap of 2.63 eV, against a gap of 2.34 eV in r²SCAN with spin–orbit coupling.", "Within 0.3 eV of their bottom, the conduction bands have minima at Γ (one valley).", "A null Seebeck coefficient at one doping is where the Fermi level would lie over 0.5 eV beyond the gap, which wasn't calculated."]}, "run_times": {"this_property": ["r²SCAN single point, 2 runs (12 atoms): 16 s (36 k-points) and 17 s (120 k-points) on 4 vCPUs.", "r²SCAN single point with band energies, 2 runs (12 atoms, 36 k-points): 12 s (bands at 4 k-points) and 41 s (bands at 51 k-points) on 4 vCPUs.", "r²SCAN+SOC single point with band energies, 6 runs (12 atoms, 36 k-points): from 14 s (bands at 4 k-points) to 37 s (bands at 48 k-points) on 16 vCPUs, summing to 2.4 min.", "Gaussian-process model of a hybrid's correction to the bands, 3 runs: 1 to 2 s each on 4 vCPUs (Intel Xeon), summing to 5 s.", "HSE06+SOC single point with band energies, 5 runs (12 atoms, 3×3×3 k-mesh, bands at 6 k-points, light settings): 2.2 to 8.8 min each on 32 vCPUs (AMD EPYC), summing to 28 min.", "BoltzTraP2, band interpolation and Boltzmann transport (12 atoms, 16 bands, 99 irreducible k-points): 8 s on 4 vCPUs (Intel Xeon).", "BoltzTraP2, band interpolation and search for valleys (12 atoms, 16 bands, 99 irreducible k-points): 11 s on 4 vCPUs (Intel Xeon).", "Together these used 16 vCPU-hours."]}}